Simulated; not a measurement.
{"formula": "LaSbS3", "space_group": "P2_1/c", "property": "spin–orbit splittings at the band edges", "method": {"name": "r²SCAN with spin–orbit coupling", "program": "dft", "known_error": "In our tests on 11 semiconductors with no atom heavier than tellurium, r²SCAN's split-off energies were typically 5% under the measured ones (in Carrier and Wei, arXiv:cond-mat/0403409), while its gaps are usually too narrow, and its spin splittings have had only one test against measurement (Sakano et al., arXiv:1205.3005)."}, "notes": ["The bands, and so the gap, were made self-consistent with spin–orbit coupling, with no atom moved.", "The crystal has an inversion, which with time reversal keeps every level twofold, so no band's spins are split.", "Coordinates of k are in the reciprocal axes of the conventional cell.", "The remaining notes are on the crystal's structure and ground state.", "The gap in r²SCAN+rVV10 is typically 20 to 30% too narrow, by our tests."], "caution": "The crystal's structure or ground state is in some doubt; see the notes after the results.", "structure": {"cell": {"a": 7.323, "b": 7.529, "c": 10.049, "beta": 111.98}, "sites": [["La", "4e", 0.0399, 0.2451, 0.1615], ["Sb", "4e", 0.4113, 0.6477, 0.6923], ["S", "4e", 0.1548, 0.6217, 0.1378], ["S", "4e", 0.2388, 0.052, 0.9913], ["S", "4e", 0.285, 0.5125, 0.858]], "relaxed_in": "r²SCAN+rVV10", "starting_structure": "a calculated one from the Alexandria database"}, "values": {"r²SCAN_gap_without_the_coupling_eV": 1.84, "r²SCAN_gap_with_the_coupling_eV": 1.82, "valence_top_at": "zone-boundary point k = (0.5, 0, 0)", "conduction_bottom_at": "near k = (0.4, 0.38, 0.1)", "valence_spin_splitting_meV": 0, "valence_spin_splitting_coefficient_α_eV_Å": 0, "conduction_spin_splitting_meV": 0, "conduction_spin_splitting_coefficient_α_eV_Å": 0}, "ground_state": {"method": "r²SCAN+rVV10", "program": "dft", "energy_above_hull_meV_per_atom": 36, "magnetic_order": "none"}, "notes_on_the_results": {"notes": ["Without the coupling, neither edge is a threefold level that lies clear of the other bands, so no split-off energy is given.", "The remaining notes are on the crystal's structure and ground state.", "The crystal's relaxation moved far from the starting structure."]}, "run_times": {"this_property": ["r²SCAN single point (20 atoms, 24 k-points): 3 s on one H100 GPU.", "r²SCAN single point (20 atoms, 72 k-points): 26 s on 4 vCPUs (AMD EPYC).", "r²SCAN single point with band energies, 3 runs (20 atoms, 24 k-points): from 45 s (bands at 34 k-points) to 94 s (bands at 24 k-points) on 4 vCPUs, summing to 3.1 min.", "r²SCAN+SOC single point with band energies (20 atoms, 24 k-points, with a search for the band edges over many further k-points): 32 s on 16 vCPUs (AMD EPYC).", "Together these used 23 vCPU-minutes and 3 s of an H100."]}}